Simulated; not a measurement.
{"series": "desorption of a radical, as the crystal changes (reaction: CH₃* → CH₃(g); face: (001)-β2(2×4); cover of the other sites: none; other atom's group: nothing; at a surface As atom)", "what_changes": "the crystal", "about": "These values are gathered from the members' own records, and the series may have further members that aren't given here. A pair of members is compared in the methods that have both. The methods disagree on it if two put it in opposite orders, each by more than any stated margin, and it's otherwise too close to tell if one is within that margin. Signs are counted likewise. A percentage is null where the mean size is within the margin. Agreement between methods doesn't show that they're right.", "quantities": [{"quantity": "the desorption energy, in eV", "methods_and_checks": ["Plane-wave PAW DFT on slabs in the DFT code, with no zero-point terms. A learned potential proposed the structures, r²SCAN+rVV10 converged them, and any other method is a single point on those. Too few measurements were found to check this sort of step. Against the measured barrier to methyl's desorption from GaAs(001), whose face and coverage needn't be ours, r²SCAN+rVV10 was 0.37 eV too low (19% of its size). On the same structures the error was 0.26 eV (13%) in HSE06-D3(BJ), 0.36 eV (18%) in rev-vdW-DF2, 0.74 eV (38%) in RPBE. RPBE has no dispersion term, so can put a state that dispersion binds, as it does a large adsorbed molecule, far too high. The methods' agreement is therefore also counted without it."], "members": [{"member": "GaAs", "r²SCAN+rVV10": 1.42, "HSE06-D3(BJ)": 1.55, "rev-vdW-DF2": 1.5, "RPBE": 1.13}, {"member": "InAs", "r²SCAN+rVV10": 1.53, "HSE06-D3(BJ)": 1.66, "rev-vdW-DF2": 1.64, "RPBE": 1.29}], "agreement": {"margin": 0.03, "all methods but RPBE": {"on_each_member's_sign": {"agree": 2, "disagree": 0}, "on_each_pair's_order": {"agree": 1, "disagree": 0}}, "all methods": {"on_each_member's_sign": {"agree": 2, "disagree": 0}, "on_each_pair's_order": {"agree": 1, "disagree": 0}}, "HSE06-D3(BJ) against r²SCAN+rVV10": {"on_each_member's_sign": {"agree": 2, "disagree": 0}, "on_each_pair's_order": {"agree": 1, "disagree": 0}, "mean_difference": 0.13, "mean_absolute_difference_as_percent_of_the_mean_size": 8.8, "mean_absolute_difference_in_changes_between_members_as_percent_of_their_mean_size": 0.0}, "rev-vdW-DF2 against r²SCAN+rVV10": {"on_each_member's_sign": {"agree": 2, "disagree": 0}, "on_each_pair's_order": {"agree": 1, "disagree": 0}, "mean_difference": 0.095, "mean_absolute_difference_as_percent_of_the_mean_size": 6.4, "mean_absolute_difference_in_changes_between_members_as_percent_of_their_mean_size": 27.3}, "RPBE against r²SCAN+rVV10": {"on_each_member's_sign": {"agree": 2, "disagree": 0}, "on_each_pair's_order": {"agree": 1, "disagree": 0}, "mean_difference": -0.265, "mean_absolute_difference_as_percent_of_the_mean_size": 18.0, "mean_absolute_difference_in_changes_between_members_as_percent_of_their_mean_size": 45.5}}}]}